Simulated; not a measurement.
{"subject": "Segregation of Ti in place of Ni to the Σ3 (111)[1-10] symmetric tilt boundary of NiAl (CsCl type)", "series": ["Guests in place of Ni at the Σ3 (111)[1-10] symmetric tilt boundary of NiAl (CsCl type), in which the guest changes", "Ti in place of Ni at the grain boundaries of NiAl (CsCl type), in which the boundary changes"], "method": "Plane-wave PAW r²SCAN, at a cutoff of 480 eV, with no spin–orbit coupling, zero-point energy or entropy. The periodic cell has 128 sites and one guest for every 0.57 nm² of the boundary, 8.1 Å from its images. Its size is fixed, and its second boundary, whose atoms are held, is 13.6 Å away. The learned potential PET-MAD proposed forms at the boundary from 20 starts. r²SCAN relaxed 2 of those forms, mostly the likeliest to be lowest. The perfect crystal, in a cell of 128 sites, was searched likewise. Throughout, the perfect crystal included, the guest replaces one Ni atom. It may prefer another sort of site, which isn't compared here. A guest beside a vacancy wasn't tried, and a large one may lie lower there. Relaxations ran to 0.015 eV/Å, looser than the program's default, on 6 k-points with a Gaussian smearing of 0.25 eV. Each energy is a single point on 35 k-points, at a smearing of 0.15 eV, with a search for lower electronic states, extrapolated to no smearing. In those the program solves a few k-points and interpolates to the rest, which isn't its default, and the search's trials take a coarser mesh. The other cells' meshes are about as dense. The other methods are such single points on r²SCAN's lowest structures, scaled to their own volume of NiAl: PBEsol (360 eV, lengths × 0.9993) and RPBE (360 eV, lengths × 1.0186). Neighbours are an element's atoms up to 1.25 times as far as its nearest. A segregation energy is a form's energy less that of the guest's lowest form in the perfect crystal, so a negative one means that the boundary binds it. Whether the guest would dissolve or precipitate isn't tested.", "known_errors": "In our tests on 6 cases in conducting compounds, twice the area moved the lowest segregation energy by 0.03 eV on average (3% of the mean size, and at most 0.05 eV), and the change in the work of separation by 0.02 eV on average (2% of the mean size, and at most 0.03 eV). Harder searches on other potentials found a form over 0.05 eV lower, in the bulk or at the boundary, in 1 of 20 random cases, and on the faces in 1 of 20. The wider cells were of NiAl, RuAl and TiN, the searches were in those, ZrN and TaN, and neither had a silicide or an antisite.", "lab_check": "Too few measurements could be compared to pass or fail our segregation energies in conducting compounds. Against the only one, a loosely measured free energy in NiAl, r²SCAN bound the guest too strongly, by 438% of the measured size.", "clean_boundary": {"method": "r²SCAN", "crystal": "CsCl type", "sigma": 3, "disorientation_deg": 60.0, "energy_J_m2": 0.834, "excess_volume_A": 0.34, "work_of_separation_J_m2": 3.69, "roomiest_hole_radius_A": 1.94, "roomiest_hole_radius_in_the_bulk_A": 1.6, "repeat_in_coincidence_cells": 1, "found_by": "A search of 665 trials on interatomic potentials, ranked by the learned PET-MAD, varied the grains' slide, the boundary's number of atoms and its repeat, at the crystal's composition. r²SCAN relaxed the lowest candidates, and this is the lowest of those that ended soundly, or the simplest that ties with it."}, "in_the_perfect_crystal": [{"form": "in place of Ni", "r²SCAN": {"site_without_the_guest": {"neighbours": "8 Al at a mean 2.48 Å and 6 Ni at a mean 2.86 Å", "Voronoi_volume_A3": 11.7}, "guest_to_neighbours_A": {"Al": [2.6, 2.6, 2.6, 2.6, 2.6, 2.6, 2.6, 2.6], "Ni": [2.83, 2.83, 2.83, 2.83, 2.84, 2.84]}, "guest_Voronoi_volume_A3": 12.9, "largest_move_of_the_host_A": 0.12, "guest_Bader_charge_e": 0.86, "guest_Hirshfeld_moment_muB": 0.91}, "PBEsol": {"guest_Hirshfeld_moment_muB": 0.0}, "RPBE": {"guest_Hirshfeld_moment_muB": 0.11}}], "at_the_boundary": [{"form": "in place of Ni, 2.6 Å from the plane", "such_places_per_nm2": 14.08, "r²SCAN": {"site_without_the_guest": {"neighbours": "8 Al at a mean 2.51 Å and 6 Ni at a mean 2.81 Å", "Voronoi_volume_A3": 11.9}, "guest_to_neighbours_A": {"Al": [2.6, 2.6, 2.6, 2.65, 2.65, 2.65, 2.66, 2.67], "Ni": [2.64, 2.64, 2.64, 2.88, 2.88, 2.88]}, "guest_Voronoi_volume_A3": 12.9, "largest_move_of_the_host_A": 0.15, "guest_Bader_charge_e": 1.09, "guest_Hirshfeld_moment_muB": 0.0, "segregation_energy_eV": -0.71}, "PBEsol": {"guest_Hirshfeld_moment_muB": 0.0}, "RPBE": {"guest_Hirshfeld_moment_muB": 0.0}}, {"form": "in place of Ni, 1.2 Å from the plane", "such_places_per_nm2": 14.08, "r²SCAN": {"site_without_the_guest": {"neighbours": "7 Al at a mean 2.49 Å and 4 Ni at a mean 2.63 Å", "Voronoi_volume_A3": 11.8}, "guest_to_neighbours_A": {"Ni": [2.22, 2.77, 2.77], "Al": [2.61, 2.61, 2.61, 2.63, 2.77, 2.77, 2.77]}, "guest_Voronoi_volume_A3": 13.8, "largest_move_of_the_host_A": 0.25, "guest_Bader_charge_e": 0.86, "guest_Hirshfeld_moment_muB": 0.87, "segregation_energy_eV": 0.03}}], "lowest_form": {"segregation_energy_eV": {"r²SCAN": -0.71, "PBEsol": -0.69, "RPBE": -0.66}, "agreement": "The methods agree on the sign. In r²SCAN, PBEsol and RPBE the boundary binds the guest. They span 0.05 eV, or 7% of the largest."}, "cohesion": {"method": "The cell is parted at the weakest cut that was found for the clean boundary (others may be as weak) by 13 Å of vacuum, with a dipole correction, and relaxed. The change in the work of separation is the guest's energy on the faces less that in its lowest form at the boundary (Rice and Wang's measure), so a positive one strengthens it and a negative one embrittles it. This is ideal brittle parting, with no plasticity, and it matters only as far as the guest gathers there. r²SCAN relaxed 3 of the potential's forms on the faces.", "lab_check": "Too few measurements could be compared to pass or fail our changes to cohesion in conducting compounds. r²SCAN had the right sign for 0 of 2 guests that mechanical tests find to strengthen NiAl's boundaries, or for 2 of 2 with the guest left where the cut finds it. No other compound was checked.", "doubts": ["Some of these results are doubtful; see the notes after them."], "with_the_guest_in_its_lowest_form_on_or_just_under_either_face": {"form": "in place of Ni, 1.1 Å beneath the outermost plane of a face that ends in Ni", "r²SCAN": {"site_without_the_guest": {"neighbours": "7 Al at a mean 2.50 Å and 6 Ni at a mean 2.79 Å", "Voronoi_volume_A3": 13.1}, "guest_to_neighbours_A": {"Ni": [2.48, 2.48, 2.48, 3.01, 3.02, 3.02], "Al": [2.6, 2.6, 2.6, 2.72, 2.72, 2.72, 2.8]}, "guest_Voronoi_volume_A3": 14.6, "largest_move_of_the_host_A": 0.22, "guest_Bader_charge_e": 1.2, "guest_Hirshfeld_moment_muB": 0.0, "change_in_work_function_eV": 0.08, "segregation_energy_eV": -1.38}, "PBEsol": {"guest_Hirshfeld_moment_muB": 0.0}, "RPBE": {"guest_Hirshfeld_moment_muB": 0.0}, "change_in_work_of_separation_eV_per_guest": {"r²SCAN": -0.68, "PBEsol": -0.66, "RPBE": -0.55}, "at_this_coverage": {"r²SCAN": {"J_m2": -0.19, "percent_of_the_clean_work": -5.2}}, "agreement": "The methods agree on the sign. In r²SCAN, PBEsol and RPBE it lowers the work of separation of the boundary. They span 0.13 eV, or 19% of the largest."}, "with_the_guest_left_where_that_cut_finds_it": "the same form", "notes_on_the_results": {"doubts": ["So its faces are metastable, and the value of a guest that disturbs them is unsure by up to about 0.7 eV."]}}, "structure": {"about": "The lowest form at the boundary, relaxed in r²SCAN, in Å, from the guest outwards. The boundary is normal to z.", "cell": [[8.1, 0.0, 0.0], [4.05, 7.015, 0.0], [0.0, 0.0, 27.127]], "atoms": "Ti 0.00 0.00 0.00; Al -2.12 -1.22 0.88; Al 0.00 2.45 0.88; Al 2.12 -1.22 0.88; Ni 0.00 -2.28 1.33; Ni -1.98 1.14 1.33; Ni 1.98 1.14 1.33; Al 2.11 1.22 -1.03; Al -2.12 1.22 -1.03; Al 0.00 -2.44 -1.03; Al 0.00 0.00 -2.66; Al 0.00 0.00 2.67; Ni 0.00 2.31 -1.72; Ni 2.00 -1.16 -1.72; Ni -2.01 -1.16 -1.72; Ni -4.05 -0.01 -0.01; Ni -2.03 -3.50 -0.01; Ni 2.04 1.18 -3.48; Ni -2.05 1.18 -3.48; Ni 0.00 -2.36 -3.48; Ni 0.00 -2.35 3.74; Ni -2.03 1.18 3.74; Ni 2.04 1.18 3.74; Al 4.05 2.34 0.78; Al -4.05 -2.34 -0.95; Al 4.05 0.05 2.58; Al 2.07 3.48 2.58; Al -4.05 -0.02 -2.58; Al -2.04 -3.50 -2.58; Al 0.00 2.34 -4.25; Al 2.03 -1.17 -4.25; Al -2.03 -1.17 -4.25; Ni -4.05 -2.34 1.43; Al -2.03 -1.17 4.35; Al 0.00 2.35 4.35; Al 2.03 -1.17 4.35; Ni 4.05 2.34 -1.87; Ni 0.00 0.00 -5.06; Ni 0.00 0.00 5.15; Ni -4.05 -2.34 -3.38; Ni -4.05 -2.34 3.74; Al 4.05 2.34 -4.30; Al 2.02 1.17 -5.93; Al -2.03 1.17 -5.93; Al 0.00 -2.34 -5.93; Al 4.05 2.34 4.35; Ni -4.05 -0.01 -5.06; Ni -2.03 -3.51 -5.06; Al 0.00 -2.34 6.09; Al -2.02 1.17 6.09; Al 2.02 1.17 6.09; Ni -4.05 0.00 5.16; Ni -2.02 -3.51 5.16; Ni -6.07 -3.50 -0.01; Ni -0.01 2.34 -6.74; Ni 2.02 -1.17 -6.74; Ni -2.03 -1.17 -6.74; Ni 0.00 2.34 6.86; Ni 2.02 -1.17 6.86; Ni -2.03 -1.17 6.86; Al 6.03 3.48 2.58; Al -6.06 -3.50 -2.58; Al -0.01 0.00 -7.51; Al -4.05 -2.34 -5.91; Al 0.00 0.00 7.68; Al -4.05 -2.34 6.09; Ni 4.04 2.34 -6.77; Ni 4.05 2.34 6.86; Al 4.04 -0.01 -7.50; Al 2.01 3.51 -7.50; Ni -6.07 -3.51 -5.06; Al 2.02 3.51 7.68; Al 4.05 0.00 7.68; Ni 6.07 3.51 5.16; Ni 2.02 1.17 -8.44; Ni -2.04 1.17 -8.44; Ni -0.01 -2.35 -8.44; Ni 2.03 1.17 8.54; Ni 0.00 -2.34 8.54; Ni -2.03 1.17 8.54; Al -0.01 2.33 -9.26; Al 2.02 -1.17 -9.26; Al -2.03 -1.17 -9.26; Al 0.00 2.34 9.34; Al 2.02 -1.17 9.34; Al -2.03 -1.17 9.34; Ni -4.06 -2.34 -8.44; Ni -4.05 -2.34 8.54; Ni -0.01 -0.01 -9.84; Ni 0.00 0.00 10.14; Al 6.07 3.51 -7.50; Al 4.04 2.33 -9.26; Al 6.07 3.51 7.68; Al 4.05 2.34 9.34; Ni 2.02 3.50 -9.84; Ni 4.04 -0.01 -9.84; Ni 4.05 0.00 10.14; Ni 2.02 3.51 10.14; Al 2.02 1.17 11.00; Al -2.03 1.17 11.00; Al 0.00 -2.34 11.00; Al 2.02 1.16 -11.02; Al -0.01 -2.34 -11.02; Al -2.03 1.16 -11.02; Al -4.05 -2.34 11.00; Al -4.06 -2.34 -11.02; Ni 2.02 -1.17 11.82; Ni 0.00 2.34 11.82; Ni -2.03 -1.17 11.82; Ni 6.07 3.50 -9.84; Ni -0.01 -0.01 -12.20; Ni 6.07 3.51 10.14; Al -0.01 0.00 12.59; Ni 4.05 2.34 11.83; Ni 2.02 3.50 -12.20; Ni 4.04 -0.01 -12.20; Al -0.01 2.33 -12.78; Al 2.02 -1.17 -12.78; Al -2.03 -1.17 -12.78; Al 2.02 3.50 12.59; Al 4.04 0.00 12.59; Al 4.04 2.33 -12.78; Ni 2.02 1.16 13.53; Ni -2.03 1.16 13.53; Ni -0.01 -2.34 13.53; Ni 6.07 3.50 -12.20; Ni -4.06 -2.34 13.53; Al 6.07 3.50 12.59"}, "run_times": ["relaxations with the learned potential PET-MAD, which propose the guest's sites, 3 runs (128 atoms): 52 to 65 s each on 16 vCPUs (AMD EPYC, Intel Xeon).", "r²SCAN relaxation, 13 runs (128 atoms): 86 to 1,139 s each on 8 vCPUs (AMD EPYC, Intel Xeon).", "r²SCAN single point, with a search for lower electronic states, in the DFT code, 3 runs (128 atoms): 30 to 46 s each on one H200.", "PBEsol stresses of the perfect crystal, for its lattice, in the DFT code (2 atoms): 5 s on 16 vCPUs (AMD EPYC).", "PBEsol single point, with a search for lower electronic states, in the DFT code (128 atoms): 24 s on one H200.", "PBEsol single point, with a search for lower electronic states, in the DFT code, 4 runs (128 atoms): 56 to 363 s each on 16 vCPUs (AMD EPYC, Intel Xeon).", "RPBE stresses of the perfect crystal, for its lattice, in the DFT code (2 atoms): 7 s on 16 vCPUs (AMD EPYC).", "RPBE single point, with a search for lower electronic states, in the DFT code (128 atoms): 29 s on one H200.", "RPBE single point, with a search for lower electronic states, in the DFT code, 4 runs (128 atoms): 88 to 307 s each on 16 vCPUs (AMD EPYC, Intel Xeon).", "r²SCAN single point, with a search for lower electronic states, in the DFT code, 6 runs (128 atoms): 340 to 971 s each on 16 vCPUs (AMD EPYC, Intel Xeon).", "PBEsol single point, with a search for lower electronic states, in the DFT code (128 atoms): 32 s on one H100.", "RPBE single point, with a search for lower electronic states, in the DFT code (128 atoms): 25 s on one H100."]}